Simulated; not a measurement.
{"formula": "SrGaPO", "space_group": "P6_3mc", "property": "electric field gradients and quadrupole couplings", "method": {"name": "r²SCAN", "program": "dft", "known_error": "In our tests on 74 crystals, 83 quadrupole couplings of various elements lay typically 10% from the measured ones, and within 25% four times in five, though small ones can be far off."}, "notes": ["The gradients are for atoms at rest. Vzz is the tensor's principal value of largest size. A coupling is the size of eQVzz/h, for the isotope's tabulated quadrupole moment Q (Stone, IAEA, INDC(NDS)-0833, 2021).", "The remaining notes are on the crystal's structure and ground state.", "The gap in r²SCAN is typically 20 to 30% too narrow, by our tests."], "values": {"sites": {"Sr": {"Vzz_1e21_V_per_m2": 7.74, "asymmetry": 0.0, "isotope": "87Sr", "quadrupole_coupling_size_MHz": 57.1, "highest_NQR_line_MHz": 9.52}, "Ga": {"Vzz_1e21_V_per_m2": -3.4, "asymmetry": 0.0, "Vzz_axis": "along c (towards a neighbouring O)", "isotope": "69Ga", "quadrupole_coupling_size_MHz": 14.0, "highest_NQR_line_MHz": 7.02}, "P": {"Vzz_1e21_V_per_m2": -5.8, "asymmetry": 0.0}, "O": {"Vzz_1e21_V_per_m2": 6.32, "asymmetry": 0.0, "isotope": "17O", "quadrupole_coupling_size_MHz": 3.91, "highest_NQR_line_MHz": 1.17}}}, "structure": {"cell": {"a": 3.932, "c": 11.705}, "sites": [["Sr", "2b", "1/3", "2/3", 0], ["Ga", "2a", 0, 0, 0.2289], ["P", "2b", "1/3", "2/3", 0.2979], ["O", "2a", 0, 0, 0.0703]], "relaxed_in": "r²SCAN", "starting_structure": "a guess, made by putting other elements into another crystal's structure, and relaxing or resizing it with learned potentials"}, "ground_state": {"method": "r²SCAN", "program": "dft", "energy_above_hull_meV_per_atom": 0, "magnetic_order": "none"}, "notes_on_the_results": {"notes": ["By Löwdin's projections, Ga's p orbital along the axis of Vzz holds 0.51 electrons, and the two across it 0.60 each on average. These counts move charge from anions to cations, so they compare only between sites with like neighbours, and to about 0.03 electron. In our tests an imbalance of under 0.2 electron followed the gradient poorly."]}, "run_times": {"this_property": ["r²SCAN single point with electric field gradients (8 atoms, 400 k-points): 11 s on 4 vCPUs (AMD EPYC).", "r²SCAN single point (8 atoms, 400 k-points): 14 s on 4 vCPUs (AMD EPYC).", "Together these used 1.7 vCPU-minutes."]}}